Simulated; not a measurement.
{"formula": "La3Pt4Ga7", "space_group": "C2/m", "property": "electric field gradients and quadrupole couplings", "method": {"name": "r²SCAN", "program": "dft", "known_error": "These runs use's own PAW data, which differ from the ground state's."}, "notes": ["The gradients are for atoms at rest. Vzz is the tensor's principal value of largest size. A coupling is the size of eQVzz/h, for the isotope's tabulated quadrupole moment Q (Stone, IAEA, INDC(NDS)-0833, 2021). A site's number counts its element's sites in the structure's order.", "Spin–orbit coupling is left out, which can move the gradients at and beside Pt. In our tests it moved some heavy elements' by next to nothing, and Bi's in Bi₂Se₃ by over half."], "values": {"sites": {"La1": {"Vzz_1e21_V_per_m2": -7.67, "asymmetry": 0.17, "isotope": "139La", "quadrupole_coupling_size_MHz": 38.2, "highest_NQR_line_MHz": 8.16}, "La2": {"Vzz_1e21_V_per_m2": 6.92, "asymmetry": 0.55, "isotope": "139La", "quadrupole_coupling_size_MHz": 34.5, "highest_NQR_line_MHz": 7.15}, "Pt1": {"Vzz_1e21_V_per_m2": 26.0, "asymmetry": 0.7, "Vzz_axis": "at 78° to its shortest bond (to Ga)"}, "Pt2": {"Vzz_1e21_V_per_m2": 14.6, "asymmetry": 0.55, "Vzz_axis": "towards a neighbouring Ga"}, "Ga1": {"Vzz_1e21_V_per_m2": -5.81, "asymmetry": 0.11, "isotope": "69Ga", "quadrupole_coupling_size_MHz": 24.0, "highest_NQR_line_MHz": 12.0}, "Ga2": {"Vzz_1e21_V_per_m2": 8.83, "asymmetry": 0.21, "isotope": "69Ga", "quadrupole_coupling_size_MHz": 36.5, "highest_NQR_line_MHz": 18.4}, "Ga3": {"Vzz_1e21_V_per_m2": 7.55, "asymmetry": 0.03, "isotope": "69Ga", "quadrupole_coupling_size_MHz": 31.2, "highest_NQR_line_MHz": 15.6}, "Ga4": {"Vzz_1e21_V_per_m2": -7.0, "asymmetry": 0.25, "isotope": "69Ga", "quadrupole_coupling_size_MHz": 29.0, "highest_NQR_line_MHz": 14.6}}}, "structure": {"cell": {"a": 16.067, "b": 4.407, "c": 9.399, "beta": 124.03}, "sites": [["La", "2a", 0, 0, 0], ["La", "4i", 0.3102, 0, 0.3038], ["Pt", "4i", 0.1231, 0, 0.857], ["Pt", "4i", 0.3444, 0, 0.7135], ["Ga", "2c", 0, 0, 0.5], ["Ga", "4i", 0.1585, 0, 0.4297], ["Ga", "4i", 0.3237, 0, 0.9678], ["Ga", "4i", 0.4993, 0, 0.2865]], "relaxed_in": "r²SCAN", "starting_structure": "a calculated one from the Alexandria database"}, "ground_state": {"method": "r²SCAN", "program": "dft", "energy_above_hull_meV_per_atom": 62, "magnetic_order": "none"}, "notes_on_the_results": {"notes": ["By Löwdin's projections in the DFT code, Pt1's d orbitals hold 8.98 electrons, and dxy + dx²−y² − (dxz + dyz)/2 − dz² is −0.01, with z along the axis of Vzz; Pt2's d orbitals hold 8.95 electrons, and dxy + dx²−y² − (dxz + dyz)/2 − dz² is −0.04, with z along the axis of Vzz. These counts move charge from anions to cations, so they compare only between sites with like neighbours, and to about 0.03 electron. A positive imbalance makes Vzz more positive, but uneven p orbitals, which aren't counted, often outweigh it.", "The gradient at Pt1 and Pt2 is what is left of large parts that cancel.", "At La1, La2, Ga1, Ga2, Ga3 and Ga4, a coarser mesh of k-points may change the gradient by up to a quarter, or by 0.04 × 10²¹ V/m² where it is small.", "We haven't compared a gradient at Pt1 and Pt2 with measurement, so the known error doesn't cover it."]}, "run_times": {"this_property": ["r²SCAN single point with electric field gradients (14 atoms, 675 k-points): 33 s on 16 vCPUs (Intel Xeon).", "r²SCAN single point with electric field gradients on a coarser k-mesh as a check (14 atoms, 324 k-points): 1.8 min on 4 vCPUs (Intel Xeon).", "r²SCAN single point (14 atoms, 324 k-points): 47 s on 16 vCPUs (Intel Xeon).", "Together these used 28 vCPU-minutes."]}}